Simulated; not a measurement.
{"material": "amorphous SiO₂/largely crystalline HfO₂ with an oxide layer of 50% Lu and 50% V", "family": "dipole layers between amorphous silica and largely crystalline hafnia", "design": {"dopant": "V", "codopant": "Lu", "share": 50}, "added_cations_1e14_per_cm2": {"Lu": 3.63, "V": 3.63}, "method": "Learned potentials made this structure. NEP89 quenched the two films, and PET-MAD relaxed them, and then, with every mass set to 25 u, melted the middle of the stack at 5000 K, held it at 3200 K for 4.5 ps, cooled it to 1400 K in 9 ps and then to 100 K, and relaxed it. r²SCAN at 500 eV (PAW, Γ point, dipole correction) then relaxed it for up to 12 steps, towards 0.12 eV/Å. Atoms tagged 0 stayed where the potentials put them, and those tagged 2 moved as one body. The undoped stacks' and crystalline oxides' values were calculated beforehand in the DFT code, with the same PAW files. A threshold shift is the vacuum step of a blank, which is the same stack with a layer of HfO₂, less this stack's.", "check_against_measurements": "This method missed its check: for six elements, differences between mean shifts were 0.32 V off, where 0.25 was allowed and predicting no change gives 0.44. That supports a large change's direction, and not its size. The other quantities are unchecked. No measured shift was compared for Lu. No measured shift was compared for V.", "limits": "There is no silicon channel, gate metal or fixed charge, and the layer was put at the interface by hand. The potentials have no explicit long-range electrostatics. PET-MAD's energies favour large dipoles more than r²SCAN's do, so it probably exaggerates differences between layers. The slab's free faces can set its gap. The melt's height is fixed by an assumed volume for each oxide, which the added thickness mostly repeats.", "note": "This is one small glass. Its step scatters from glass to glass by 0.6 to 1.2 V, depending on the layer, so only the mean of many is a prediction. A state's shares are as the DFT code divides it among the atoms, and another division would give other shares.", "zero_of_the_shifts": "The blank only adds HfO₂ to HfO₂, which should shift nothing, yet its vacuum step lies 0.26 ± 0.05 V from that of the stack with no layer, for an unknown cause. So the zero of these shifts is unsure by about that much, and those from the blank were mostly more negative than the measured ones. This layer's mean shift is negative from the blank and positive from the stack with no layer, so the calculation doesn't show which way it moves a threshold.", "threshold_shift_of_all_cells_V": {"mean": -0.132, "standard_error": 0.076, "cells": 128, "mean_from_the_stack_with_no_layer": 0.132}, "r2SCAN": {"vacuum_step_hafnia_less_silica_eV": -1.608, "slab_gap_eV": 1.644, "highest_filled_state_shares": {"Si": 0.0, "O": 0.93, "Hf": 0.06, "V": 0.01, "Lu": 0.0}, "lowest_empty_state_shares": {"Si": 0.0, "O": 0.25, "Hf": 0.03, "V": 0.72, "Lu": 0.0}, "threshold_shift_V": 0.135, "largest_force_left_eV_per_angstrom": 2.104, "dopants": {"Lu": {"effective_coordination_number": 4.65, "oxygen_bond_angstrom": 2.153, "share_of_its_oxygens_on_Si": 0.59, "share_of_its_oxygens_on_Hf": 0.12}, "V": {"effective_coordination_number": 3.66, "oxygen_bond_angstrom": 1.704, "share_of_its_oxygens_on_Si": 0.19, "share_of_its_oxygens_on_Hf": 0.44}}, "Si_O_Si_bridges": 42, "oxygens_on_one_Si": 12, "O_O_bonds": 0}, "structure_from_the_learned_potentials": {"cell_angstrom": [10.5, 10.5, 30.0], "elements": "Si Si O O O O O Si O O Si O O O Si O O O Si O O Si Si O O O O Si O O O O Si O Si O Si O Si O O O O O Si O Si Si Si O O Si Si O O O O O O Si O O O O O Si O Si Si O Si O O O O Hf O Hf Hf Hf O O O O O O Hf Hf Hf O O O Hf Hf Hf O O O O O Hf O O O O Hf Hf O O Hf O Hf O O O Hf Hf O O O Hf Hf O O Hf O Hf Hf O Hf O Hf O O O O O O O O O O O O O O O O O O V V Lu Lu O O O O V O V O Lu Lu O O O O", "tags": "000111010100000011001001000110110001111011011111100000000101101100010110222122122112112112122112112122221111222212121212121111222122111111112222111111111111111111111111", "positions_angstrom": [[7.484, 8.54, 6.448], [7.099, 0.85, 6.437], [1.597, 6.34, 6.106], [0.789, 0.164, 11.745], [5.31, 5.091, 12.228], [8.21, 0.684, 11.741], [4.735, 9.194, 9.115], [2.073, 10.472, 14.213], [6.748, 2.186, 5.571], [9.932, 2.852, 11.717], [2.865, 2.581, 6.573], [6.34, 3.605, 7.681], [8.898, 7.745, 6.495], [1.711, 3.65, 6.137], [1.023, 4.974, 6.748], [5.766, 0.5, 7.337], [1.326, 4.993, 13.244], [8.025, 8.621, 11.257], [5.43, 6.338, 6.212], [4.28, 2.982, 5.933], [6.243, 2.604, 11.876], [6.027, 9.98, 8.587], [9.657, 0.68, 8.267], [0.632, 7.406, 12.775], [5.428, 6.012, 7.827], [2.886, 7.628, 8.063], [1.308, 4.886, 8.35], [4.65, 6.299, 13.11], [1.347, 6.168, 10.668], [9.919, 5.189, 6.556], [6.745, 0.125, 9.865], [6.033, 0.848, 15.869], [6.574, 5.019, 8.464], [10.076, 2.051, 9.062], [5.82, 3.424, 6.14], [1.591, 3.158, 10.322], [6.95, 1.352, 12.611], [5.425, 7.717, 13.148], [1.656, 6.287, 12.228], [6.456, 7.503, 5.782], [3.082, 1.062, 10.519], [9.879, 4.619, 9.897], [7.07, 8.876, 7.996], [3.188, 6.628, 12.46], [5.555, 3.921, 11.146], [6.498, 4.637, 10.028], [0.31, 8.047, 14.214], [2.308, 10.378, 11.34], [8.11, 10.012, 10.522], [3.097, 2.569, 8.173], [2.08, 8.963, 5.977], [1.762, 10.338, 6.807], [2.645, 7.499, 6.458], [8.332, 1.097, 7.457], [2.472, 10.2, 8.251], [7.482, 9.965, 5.637], [10.321, 6.966, 8.507], [2.547, 8.988, 10.499], [4.007, 6.961, 5.769], [0.448, 5.735, 9.412], [0.94, 1.12, 14.454], [2.395, 1.121, 6.053], [9.317, 10.114, 9.444], [4.2, 3.421, 10.423], [0.201, 0.15, 7.137], [9.241, 6.435, 7.385], [7.943, 5.784, 8.077], [10.459, 3.117, 10.243], [3.154, 8.936, 8.985], [6.142, 0.064, 13.133], [2.983, 2.537, 9.807], [5.884, 4.93, 5.484], [5.633, 4.236, 22.499], [5.635, 7.736, 22.493], [8.161, 0.742, 22.693], [0.97, 7.85, 20.193], [8.158, 7.74, 22.69], [4.376, 0.736, 24.076], [5.61, 0.824, 20.456], [9.626, 4.238, 24.088], [2.906, 7.733, 22.684], [3.173, 0.492, 15.26], [9.575, 5.39, 17.958], [0.386, 0.749, 22.495], [6.365, 1.05, 18.526], [1.256, 6.482, 18.521], [4.378, 4.234, 24.082], [8.164, 2.291, 18.999], [10.375, 7.19, 17.343], [5.666, 2.488, 24.456], [6.238, 9.474, 20.818], [0.382, 4.236, 22.505], [9.626, 7.739, 24.077], [7.834, 6.218, 19.042], [0.188, 4.864, 19.709], [3.227, 2.482, 24.511], [9.585, 6.643, 20.11], [9.068, 0.642, 19.596], [0.418, 9.491, 24.439], [1.398, 1.383, 18.325], [1.795, 9.487, 22.972], [0.384, 7.735, 22.495], [2.91, 0.739, 22.686], [3.228, 9.484, 24.497], [4.476, 5.716, 14.595], [0.443, 0.867, 20.122], [5.686, 4.229, 20.351], [0.11, 3.736, 15.335], [8.477, 5.994, 24.51], [9.63, 0.74, 24.08], [5.637, 0.746, 22.497], [1.791, 2.486, 22.985], [1.613, 5.932, 20.838], [5.666, 9.487, 24.444], [4.409, 5.766, 20.626], [7.042, 5.988, 22.982], [3.006, 2.511, 19.237], [8.158, 4.239, 22.702], [4.449, 4.187, 18.572], [3.228, 5.989, 24.508], [5.174, 7.705, 20.432], [7.045, 9.491, 22.98], [1.749, 2.277, 20.811], [4.027, 0.452, 19.209], [4.607, 4.91, 16.386], [6.247, 7.413, 18.858], [4.375, 7.733, 24.072], [1.79, 5.983, 22.984], [8.479, 9.49, 24.508], [3.124, 5.844, 19.049], [0.417, 5.991, 24.456], [7.042, 2.49, 22.987], [1.881, 4.119, 18.781], [4.603, 9.631, 16.979], [3.804, 2.016, 17.229], [6.984, 2.383, 20.769], [6.904, 5.975, 20.876], [4.453, 2.572, 20.639], [6.074, 3.441, 15.648], [9.819, 3.084, 19.753], [8.479, 2.489, 24.516], [5.666, 5.988, 24.448], [0.418, 2.486, 24.459], [2.907, 4.235, 22.699], [7.847, 1.894, 13.926], [1.388, 9.695, 20.823], [3.64, 6.34, 17.216], [1.538, 9.009, 14.681], [6.562, 8.558, 15.363], [0.187, 8.723, 18.521], [7.1, 2.153, 15.607], [1.168, 4.892, 14.986], [9.972, 1.268, 12.906], [1.836, 2.019, 16.303], [8.226, 2.245, 16.868], [9.443, 8.852, 14.196], [8.389, 7.57, 17.265], [7.235, 4.262, 18.976], [7.267, 7.127, 15.98], [2.547, 4.124, 15.72], [4.849, 0.608, 17.611], [0.502, 6.736, 15.336], [7.519, 8.301, 13.244], [4.921, 9.738, 14.658], [3.002, 10.236, 12.868], [7.98, 6.558, 14.586], [3.234, 7.846, 19.765], [6.385, 5.869, 16.702]]}, "structure_after_r2SCAN": {"cell_angstrom": [10.5, 10.5, 30.0], "elements": "Si Si O O O O O Si O O Si O O O Si O O O Si O O Si Si O O O O Si O O O O Si O Si O Si O Si O O O O O Si O Si Si Si O O Si Si O O O O O O Si O O O O O Si O Si Si O Si O O O O Hf O Hf Hf Hf O O O O O O Hf Hf Hf O O O Hf Hf Hf O O O O O Hf O O O O Hf Hf O O Hf O Hf O O O Hf Hf O O O Hf Hf O O Hf O Hf Hf O Hf O Hf O O O O O O O O O O O O O O O O O O V V Lu Lu O O O O V O V O Lu Lu O O O O", "tags": "000111010100000011001001000110110001111011011111100000000101101100010110222122122112112112122112112122221111222212121212121111222122111111112222111111111111111111111111", "positions_angstrom": [[7.484, 8.54, 6.448], [7.099, 0.85, 6.437], [1.597, 6.34, 6.106], [0.846, 0.152, 11.664], [5.362, 4.713, 12.346], [8.321, 0.564, 11.722], [4.735, 9.194, 9.115], [2.212, 10.624, 14.326], [6.748, 2.186, 5.571], [9.942, 2.772, 11.727], [2.865, 2.581, 6.573], [6.34, 3.605, 7.681], [8.898, 7.745, 6.495], [1.711, 3.65, 6.137], [1.023, 4.974, 6.748], [5.766, 0.5, 7.337], [1.174, 5.226, 13.077], [7.987, 8.557, 11.104], [5.43, 6.338, 6.212], [4.28, 2.982, 5.933], [6.406, 2.486, 11.602], [6.027, 9.98, 8.587], [9.657, 0.68, 8.267], [1.189, 7.762, 12.771], [5.428, 6.012, 7.827], [2.886, 7.628, 8.063], [1.308, 4.886, 8.35], [4.713, 6.058, 12.962], [1.286, 6.352, 10.614], [9.919, 5.189, 6.556], [6.787, 0.133, 9.84], [6.28, 1.614, 15.819], [6.574, 5.019, 8.464], [10.076, 2.051, 9.062], [5.82, 3.424, 6.14], [1.617, 3.144, 10.346], [7.111, 1.398, 12.506], [5.615, 7.356, 12.887], [1.795, 6.416, 12.11], [6.456, 7.503, 5.782], [3.143, 1.062, 10.518], [9.925, 4.608, 9.942], [7.07, 8.876, 7.996], [3.367, 6.337, 12.123], [5.621, 3.82, 11.077], [6.494, 4.678, 10.034], [0.411, 8.29, 14.054], [2.376, 10.383, 11.358], [8.147, 9.969, 10.445], [3.097, 2.569, 8.173], [2.08, 8.963, 5.977], [1.762, 10.338, 6.807], [2.645, 7.499, 6.458], [8.332, 1.097, 7.457], [2.472, 10.2, 8.251], [7.482, 9.965, 5.637], [10.321, 6.966, 8.507], [2.635, 8.985, 10.534], [4.007, 6.961, 5.769], [0.448, 5.741, 9.413], [1.137, 1.339, 14.46], [2.395, 1.121, 6.053], [9.367, 10.068, 9.398], [4.255, 3.398, 10.354], [0.201, 0.15, 7.137], [9.241, 6.435, 7.385], [7.943, 5.784, 8.077], [10.484, 3.092, 10.267], [3.154, 8.936, 8.985], [6.238, 0.193, 13.131], [3.003, 2.532, 9.802], [5.884, 4.93, 5.484], [5.98, 5.216, 22.415], [5.982, 8.716, 22.409], [8.507, 1.723, 22.61], [0.778, 8.662, 20.176], [8.504, 8.721, 22.606], [4.723, 1.716, 23.993], [5.853, 1.758, 20.397], [9.973, 5.219, 24.005], [3.253, 8.713, 22.6], [3.324, 0.626, 15.388], [10.296, 6.061, 18.22], [0.733, 1.729, 22.411], [6.66, 1.947, 18.466], [1.76, 7.952, 18.516], [4.725, 5.214, 23.998], [8.47, 3.098, 18.894], [10.717, 7.652, 17.264], [6.013, 3.468, 24.372], [6.759, 10.508, 20.756], [0.729, 5.216, 22.422], [9.973, 8.719, 23.994], [8.471, 6.977, 19.065], [0.734, 5.384, 20.214], [3.574, 3.462, 24.427], [9.923, 7.002, 20.48], [9.453, 1.419, 19.304], [0.765, 10.471, 24.356], [1.729, 2.28, 18.389], [2.142, 10.467, 22.888], [0.731, 8.715, 22.411], [3.257, 1.719, 22.602], [3.574, 10.464, 24.414], [4.316, 5.68, 14.476], [0.693, 1.861, 20.118], [6.004, 5.162, 20.242], [-0.587, 4.176, 14.77], [8.824, 6.974, 24.426], [9.977, 1.72, 23.996], [5.984, 1.726, 22.413], [2.138, 3.466, 22.901], [2.009, 7.055, 20.784], [6.013, 10.467, 24.36], [4.84, 6.768, 20.449], [7.389, 6.969, 22.898], [3.29, 3.563, 19.154], [8.505, 5.22, 22.618], [4.761, 4.992, 18.542], [3.575, 6.969, 24.424], [5.981, 8.623, 20.224], [7.392, 10.471, 22.897], [1.955, 3.493, 20.766], [4.285, 1.533, 19.052], [4.626, 5.294, 16.331], [7.163, 8.352, 18.704], [4.722, 8.714, 23.988], [2.137, 6.964, 22.9], [8.826, 10.47, 24.424], [3.534, 7.045, 18.916], [0.764, 6.971, 24.372], [7.389, 3.47, 22.903], [2.212, 5.232, 18.872], [5.107, 10.477, 17.178], [4.033, 2.978, 16.91], [7.279, 3.234, 20.676], [7.316, 6.853, 20.792], [4.705, 3.524, 20.62], [6.547, 4.126, 15.293], [10.054, 3.776, 19.906], [8.826, 3.469, 24.432], [6.013, 6.968, 24.365], [0.765, 3.466, 24.375], [3.254, 5.215, 22.616], [7.982, 2.051, 13.769], [1.473, 10.527, 20.623], [3.58, 6.765, 16.923], [1.44, 9.274, 14.86], [6.592, 8.763, 15.236], [-0.48, 8.933, 18.646], [7.488, 2.827, 15.385], [0.664, 5.107, 14.738], [10.089, 1.183, 12.92], [2.064, 2.348, 16.27], [8.498, 2.959, 16.766], [9.528, 9.052, 13.819], [8.726, 7.517, 16.871], [7.613, 5.104, 18.885], [7.362, 7.32, 15.811], [1.854, 4.342, 15.688], [5.216, 1.533, 17.522], [0.413, 6.974, 15.14], [7.397, 8.42, 13.055], [5.278, 10.293, 14.939], [3.029, 10.326, 12.924], [7.937, 6.699, 14.4], [4.354, 8.888, 19.148], [6.282, 6.313, 16.662]]}, "run_times": ["melt and quench of 2 cells with the learned potential PET-MAD, 64 runs (168 atoms): 2,407 to 5,410 s each on 4 vCPUs (AMD EPYC, Intel Xeon).", "r²SCAN relaxation, 128 runs (168 atoms): 108 to 1,601 s each on 16 vCPUs (AMD EPYC, Intel Xeon).", "HSE06 single point, 4 runs (168 atoms): 664 to 1,218 s each on 16 vCPUs (AMD EPYC, Intel Xeon)."]}